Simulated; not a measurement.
{"formula": "MgRh2Sb", "space_group": "P4/mmm", "property": "Bader charges", "method": {"name": "r²SCAN, with Bader's analysis of the density", "program": "our DFT code", "known_error": "In our tests on over 100 crystals, our DFT code's and VASP's mean charges of an element differed by 0.01 e in the median, and by about 0.3 e at most, in perchlorates, where our DFT code's match a calculation with all the electrons."}, "notes": ["A Bader charge is not an oxidation state: in a salt it's usually smaller, and in an alloy it also counts how the atoms share the space.", "Our own script averages the atoms' charges, and gives any maximum of the density on a bond between two like atoms of a non-metal or metalloid to those atoms.", "Electrons between the atoms, as in an electride, count as an atom's unless the density has a maximum there.", "The values leave out spin–orbit coupling."], "caution": "The crystal's structure or ground state is in some doubt; see the notes after the results.", "values": {"mean_charges_e": {"Mg": 1.63, "Rh": -0.9, "Sb": 0.18}, "mean_basin_volumes_Å3": {"Mg": 5.1, "Rh": 19.5, "Sb": 18.8}}, "structure": {"cell": {"a": 4.222, "c": 3.536}, "sites": [["Mg", "1a", 0, 0, 0], ["Rh", "2e", 0, 0.5, 0.5], ["Sb", "1c", 0.5, 0.5, 0]], "relaxed_in": "r²SCAN", "starting_structure": "a calculated one from the Open Quantum Materials Database"}, "ground_state": {"method": "r²SCAN", "program": "our DFT code", "energy_above_hull_meV_per_atom": 55, "magnetic_order": "none"}, "notes_on_the_results": {"notes": ["The remaining notes are on the crystal's structure and ground state.", "Another structure of this formula, one from Alexandria in space group I4/mmm, lies 10 meV per atom below the crystal."]}, "run_times": {"this_property": ["Our DFT code, r²SCAN single point with Bader charges (4 atoms, 3,146 k-points): 24 s on 4 vCPUs (Intel Xeon)."]}}